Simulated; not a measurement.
{"material": "amorphous Al₀.₆Ta₀.₄O₁.₉ on Ge", "family": "amorphous insulators on silicon, germanium and other cubic channels", "design": {"channel": "Ge", "host": "Al", "guest": "Ta", "share": 0.4, "nitrogen": 0}, "what": "one cell of amorphous Al₀.₆Ta₀.₄O₁.₉", "formula": "Al23Ta15O72", "method": "Quenched from the melt with the learned potential PET-MAD, which also gave the vibrations, and relaxed with its cell in r²SCAN (our DFT code). The gap with vibrations is from one snapshot, so its difference from the gap at rest is noisy. A gap is at Γ. It passes over one filled level for every 20 anions, and up to as many empty ones that are spread over fewer than ten atoms. The optical permittivity is from r²SCAN in VASP.", "check_against_measurements": {"summary": "This method failed its check, against internal photoemission from one group on 12 channels and photoemission from seven groups on silicon. Between channels, a change in the insulator's conduction edge over the channel's valence edge was 0.68 eV off (root mean square), where 0.5 was allowed and predicting no change gives 0.70. A change of insulator was 0.69 eV off for electrons, against 0.64, and 0.87 for holes, against 0.92. Without silica, both were about twice as far off as predicting no change. Against internal photoemission, the conduction edges of insulators other than silica lay 0.5 eV too low on silicon, on average, and 0.5 eV too high on germanium. Barriers for holes were 0.7 eV too high on average, and Al₂O₃'s and HfO₂'s on silicon 0.9 to 2.3 eV too high. Nine of the alloy channels weren't compared, SiGe among them. The channel's gap, which the barrier for electrons subtracts, is unchecked, as are the density, the permittivity and the bonds.", "properties": {}}, "caveats": ["By our own rule, a cell is partly crystallised if its cations' strongest Bragg peak is over half a perfect crystal's. Glassy ones have 0.15 to 0.4 of it, and some lie between.", "The hybrid's gaps of these glasses can miss those of real films by about 2 eV either way. Silica's is 9.9 eV against a measured 8.9 (Afanas'ev and Stesmans, 2000)."], "quench_ps": 13.8, "partly_crystallised": false, "density_g_cm3": 5.132, "optical_permittivity_zz": 3.218, "gap_ev": {"r2scan": 4.241, "hse06": 5.399, "dielectric_dependent_pbe0": 6.757, "dielectric_dependent_pbe0_with_vibrations": 6.379}, "cations": {"Al": {"anions_around": 4.478, "median_bond_angstrom": 1.797}, "Ta": {"anions_around": 5.8, "median_bond_angstrom": 1.962}}, "largest_force_left_ev_angstrom": 0.028, "structure_from_learned_potential": {"lattice_angstrom": [[11.415, 0.0, 0.0], [0.0, 11.415, 0.0], [0.0, 0.0, 11.415]], "sites_fractional": [["Al", 0.9569, 0.257, 0.1943], ["O", 0.8655, 0.1969, 0.3063], ["O", 0.278, 0.6821, 0.1108], ["Ta", 0.5677, 0.3547, 0.5061], ["O", 0.7069, 0.4559, 0.5163], ["Ta", 0.6013, 0.9348, 0.4306], ["O", 0.3424, 0.632, 0.6862], ["O", 0.5669, 0.3162, 0.104], ["O", 0.9482, 0.8617, 0.0381], ["O", 0.4468, 0.2093, 0.2405], ["O", 0.9823, 0.8011, 0.4539], ["O", 0.5225, 0.5573, 0.8434], ["O", 0.1146, 0.8028, 0.1729], ["Ta", 0.1942, 0.3891, 0.8766], ["O", 0.1409, 0.4523, 0.7392], ["Al", 0.745, 0.0201, 0.9201], ["O", 0.097, 0.2499, 0.9205], ["Ta", 0.3515, 0.9982, 0.7702], ["O", 0.3489, 0.3681, 0.8448], ["O", 0.071, 0.9853, 0.325], ["Ta", 0.9218, 0.9371, 0.3933], ["O", 0.8761, 0.2926, 0.0662], ["O", 0.7162, 0.0318, 0.7571], ["Ta", 0.7032, 0.2817, 0.9838], ["O", 0.1486, 0.5893, 0.3049], ["Al", 0.491, 0.4107, 0.8017], ["O", 0.7728, 0.8462, 0.3728], ["Al", 0.9391, 0.2217, 0.9429], ["O", 0.6193, 0.6801, 0.0055], ["Ta", 0.4631, 0.7155, 0.761], ["O", 0.4269, 0.2535, 0.4884], ["O", 0.2901, 0.2734, 0.0647], ["O", 0.6515, 0.0375, 0.3022], ["Al", 0.2721, 0.5079, 0.3616], ["Al", 0.956, 0.6987, 0.5715], ["O", 0.8869, 0.5439, 0.3308], ["Al", 0.802, 0.7936, 0.0268], ["Al", 0.6213, 0.165, 0.7531], ["O", 0.4801, 0.0228, 0.4807], ["O", 0.636, 0.6134, 0.3157], ["O", 0.427, 0.4955, 0.0898], ["O", 0.3154, 0.3778, 0.2889], ["Al", 0.8682, 0.4845, 0.4824], ["O", 0.6512, 0.2746, 0.3669], ["O", 0.6747, 0.9043, 0.5725], ["Ta", 0.7963, 0.2096, 0.4527], ["Al", 0.9715, 0.9435, 0.8995], ["O", 0.2762, 0.0637, 0.6432], ["O", 0.8189, 0.2697, 0.8603], ["O", 0.9975, 0.5433, 0.5472], ["Al", 0.6866, 0.589, 0.6], ["Al", 0.349, 0.2396, 0.3526], ["O", 0.6684, 0.2237, 0.5888], ["Al", 0.4114, 0.3466, 0.1426], ["O", 0.5276, 0.7996, 0.4017], ["O", 0.2594, 0.5079, 0.5192], ["Al", 0.4966, 0.6818, 0.3133], ["O", 0.0469, 0.143, 0.1293], ["O", 0.4808, 0.4773, 0.4404], ["O", 0.8864, 0.9716, 0.2238], ["O", 0.1064, 0.9917, 0.9851], ["Ta", 0.4595, 0.6497, 0.0457], ["Al", 0.2323, 0.9952, 0.3251], ["O", 0.7169, 0.9301, 0.0554], ["O", 0.2582, 0.8671, 0.774], ["O", 0.0373, 0.3703, 0.248], ["O", 0.8897, 0.3289, 0.4981], ["O", 0.3095, 0.079, 0.9135], ["Ta", 0.2079, 0.1335, 0.0366], ["Al", 0.0215, 0.5177, 0.2483], ["O", 0.8135, 0.881, 0.8754], ["O", 0.0047, 0.592, 0.1145], ["O", 0.4737, 0.8818, 0.7342], ["O", 0.3964, 0.7316, 0.912], ["O", 0.4773, 0.1192, 0.7043], ["Al", 0.3936, 0.1194, 0.5601], ["O", 0.026, 0.9213, 0.7634], ["Al", 0.7424, 0.0184, 0.1767], ["Al", 0.4119, 0.5425, 0.5731], ["O", 0.7469, 0.5446, 0.7316], ["Al", 0.1408, 0.5504, 0.6165], ["O", 0.6366, 0.1306, 0.9226], ["Al", 0.1202, 0.805, 0.7602], ["O", 0.4863, 0.7415, 0.1743], ["O", 0.7114, 0.1608, 0.1295], ["O", 0.8611, 0.0542, 0.4931], ["O", 0.2742, 0.118, 0.4038], ["Ta", 0.74, 0.8638, 0.7196], ["O", 0.1014, 0.73, 0.8964], ["O", 0.8351, 0.6676, 0.9394], ["Ta", 0.0454, 0.9537, 0.1412], ["O", 0.8658, 0.7835, 0.6651], ["O", 0.7106, 0.4502, 0.9764], ["O", 0.098, 0.6991, 0.6495], ["O", 0.1795, 0.5122, 0.9774], ["Ta", 0.7077, 0.5853, 0.8877], ["O", 0.8943, 0.0736, 0.9404], ["O", 0.4857, 0.4164, 0.6474], ["Al", 0.2406, 0.7267, 0.2651], ["O", 0.2762, 0.8542, 0.3381], ["O", 0.3555, 0.6338, 0.3347], ["Al", 0.5998, 0.2142, 0.2244], ["O", 0.8031, 0.7278, 0.1718], ["O", 0.643, 0.7438, 0.7805], ["O", 0.2332, 0.0331, 0.1674], ["Ta", 0.1268, 0.6658, 0.0397], ["O", 0.5977, 0.3085, 0.8292], ["O", 0.8049, 0.6438, 0.507], ["Ta", 0.7795, 0.6797, 0.3206], ["O", 0.5407, 0.6403, 0.6043]]}, "structure_after_r2scan": {"lattice_angstrom": [[11.01, -0.026, 0.259], [-0.026, 11.362, 0.021], [0.259, 0.021, 11.612]], "sites_fractional": [["Al", 0.9548, 0.2549, 0.1761], ["O", 0.8719, 0.2036, 0.3019], ["O", 0.2739, 0.6758, 0.1082], ["Ta", 0.5638, 0.3514, 0.5212], ["O", 0.6932, 0.4666, 0.5254], ["Ta", 0.5986, 0.9187, 0.4304], ["O", 0.3241, 0.6084, 0.7118], ["O", 0.5724, 0.3286, 0.1145], ["O", 0.9434, 0.8541, 0.0297], ["O", 0.4447, 0.2199, 0.248], ["O", 0.9959, 0.8185, 0.4624], ["O", 0.5181, 0.5564, 0.8597], ["O", 0.1126, 0.8053, 0.1714], ["Ta", 0.1756, 0.395, 0.8709], ["O", 0.1158, 0.4503, 0.7375], ["Al", 0.7451, 0.0107, 0.9277], ["O", 0.0951, 0.2455, 0.911], ["Ta", 0.3961, 0.0161, 0.7702], ["O", 0.3355, 0.3658, 0.8462], ["O", 0.0749, 0.987, 0.3076], ["Ta", 0.925, 0.9433, 0.3939], ["O", 0.8751, 0.2746, 0.0432], ["O", 0.7364, 0.0402, 0.7621], ["Ta", 0.698, 0.2825, 0.9964], ["O", 0.1366, 0.5912, 0.3075], ["Al", 0.4847, 0.4117, 0.8135], ["O", 0.7803, 0.8517, 0.3771], ["Al", 0.9343, 0.2087, 0.9124], ["O", 0.632, 0.6913, 0.995], ["Ta", 0.4455, 0.7197, 0.7602], ["O", 0.4238, 0.2326, 0.4915], ["O", 0.2943, 0.2736, 0.0692], ["O", 0.6421, 0.0321, 0.3149], ["Al", 0.2578, 0.511, 0.3707], ["Al", 0.9516, 0.7178, 0.5765], ["O", 0.8779, 0.5538, 0.3371], ["Al", 0.7796, 0.7825, 0.0251], ["Al", 0.6676, 0.1874, 0.7684], ["O", 0.4494, 0.9761, 0.4784], ["O", 0.6298, 0.5737, 0.2937], ["O", 0.425, 0.4963, 0.0937], ["O", 0.2978, 0.3794, 0.2976], ["Al", 0.8567, 0.5015, 0.4896], ["O", 0.6536, 0.2778, 0.3766], ["O", 0.6687, 0.9291, 0.5688], ["Ta", 0.8079, 0.2203, 0.4521], ["Al", 0.9991, 0.9336, 0.8976], ["O", 0.2947, 0.0674, 0.656], ["O", 0.8108, 0.2549, 0.8356], ["O", 0.9849, 0.5602, 0.5551], ["Al", 0.6741, 0.6064, 0.6191], ["Al", 0.343, 0.2478, 0.3612], ["O", 0.6827, 0.2339, 0.5946], ["Al", 0.4039, 0.3516, 0.1509], ["O", 0.5771, 0.7612, 0.3863], ["O", 0.2446, 0.5115, 0.5251], ["Al", 0.4986, 0.661, 0.3004], ["O", 0.0543, 0.1383, 0.1261], ["O", 0.4633, 0.4616, 0.4536], ["O", 0.8811, 0.975, 0.2223], ["O", 0.1194, 0.9848, 0.9877], ["Ta", 0.4621, 0.6476, 0.0392], ["Al", 0.2379, 0.9908, 0.306], ["O", 0.7105, 0.9321, 0.0657], ["O", 0.3148, 0.8413, 0.7338], ["O", 0.0259, 0.3793, 0.2156], ["O", 0.8974, 0.3472, 0.4875], ["O", 0.3269, 0.0731, 0.9125], ["Ta", 0.2199, 0.1313, 0.0356], ["Al", 0.0094, 0.5246, 0.2426], ["O", 0.7719, 0.8637, 0.8796], ["O", 0.9936, 0.6064, 0.1163], ["O", 0.5228, 0.892, 0.7624], ["O", 0.3958, 0.7375, 0.9176], ["O", 0.5136, 0.1253, 0.7383], ["Al", 0.3567, 0.0919, 0.5208], ["O", 0.0622, 0.9284, 0.7625], ["Al", 0.7321, 0.0174, 0.1843], ["Al", 0.3957, 0.5332, 0.5866], ["O", 0.7548, 0.5309, 0.7269], ["Al", 0.126, 0.5571, 0.6254], ["O", 0.646, 0.1311, 0.9394], ["Al", 0.1552, 0.808, 0.7503], ["O", 0.49, 0.7337, 0.1691], ["O", 0.7084, 0.164, 0.1456], ["O", 0.8781, 0.0681, 0.4923], ["O", 0.2651, 0.1125, 0.3978], ["Ta", 0.7179, 0.8768, 0.7227], ["O", 0.1235, 0.7481, 0.892], ["O", 0.8483, 0.6624, 0.9306], ["Ta", 0.0369, 0.9504, 0.1357], ["O", 0.8581, 0.809, 0.6641], ["O", 0.7281, 0.4497, 0.9744], ["O", 0.098, 0.7085, 0.6513], ["O", 0.1636, 0.5189, 0.9713], ["Ta", 0.7187, 0.5806, 0.8792], ["O", 0.9035, 0.0577, 0.9298], ["O", 0.4791, 0.4108, 0.6612], ["Al", 0.2369, 0.7229, 0.2601], ["O", 0.2841, 0.8513, 0.325], ["O", 0.3504, 0.6301, 0.3329], ["Al", 0.6021, 0.2312, 0.2379], ["O", 0.7854, 0.7303, 0.1781], ["O", 0.6409, 0.7166, 0.7464], ["O", 0.2603, 0.0383, 0.1597], ["Ta", 0.1218, 0.6756, 0.0347], ["O", 0.5947, 0.3143, 0.8507], ["O", 0.7894, 0.6589, 0.5117], ["Ta", 0.7542, 0.6778, 0.3238], ["O", 0.5158, 0.6404, 0.6023]]}, "run_times": ["r²SCAN and HSE06 on the channel's crystal in our DFT code (8 atoms): 44 s on 16 vCPUs (Intel Xeon).", "melt, quench and vibrations of the glass with PET-MAD, 6 runs (110 atoms): 2,132 to 2,252 s each on 4 vCPUs (AMD EPYC).", "r²SCAN relaxation of the glass in our DFT code, 6 runs (110 atoms): 205 to 323 s each on 16 vCPUs (AMD EPYC, Intel Xeon).", "levels of the glass in our DFT code, once with HSE06 and twice with dielectric-dependent PBE0, 6 runs (110 atoms): 183 to 778 s each on 16 vCPUs (AMD EPYC, Intel Xeon).", "melt and quench of the insulator on the channel with PET-MAD, 10 runs (243 atoms): 1,032 to 1,824 s each on 16 vCPUs (AMD EPYC).", "r²SCAN relaxation of the stack in our DFT code, 10 runs (243 atoms): 218 to 941 s each on 16 vCPUs (AMD EPYC, Intel Xeon)."]}